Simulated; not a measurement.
{"formula": "NiPd2", "space_group": "I4/mmm", "property": "band gap", "method": {"name": "HSE06, without phonons or spin–orbit coupling", "program": "dft", "known_error": "In our tests HSE06 closed several narrow gaps, of up to 0.3 eV, and an optical one of 0.75 eV. A zero can also be false where the real crystal has a lower symmetry."}, "notes": ["The remaining notes are on the crystal's structure and ground state.", "r²SCAN can give a metal moments that are too large, or that the real one lacks, and can choose the wrong order."], "values": {"band_gap_eV": 0.0}, "structure": {"cell": {"a": 2.743, "c": 10.868}, "sites": [["Ni", "2a", 0, 0, 0], ["Pd", "4e", 0, 0, 0.3438]], "relaxed_in": "r²SCAN", "starting_structure": "a calculated one from the Alexandria database"}, "ground_state": {"method": "r²SCAN", "program": "dft", "energy_above_hull_meV_per_atom": 4, "band_gap_eV": 0.0, "magnetic_order": "ferromagnetic"}, "notes_on_the_results": {"notes": ["Neither spin has a gap at the Fermi level in HSE06."]}, "run_times": {"this_property": ["HSE06 single point with band energies (3 atoms, 512 k-points, bands at 9 k-points, spin-polarised): 3.5 min on 16 vCPUs (AMD EPYC).", "HSE06 single point (3 atoms, 512 k-points, spin-polarised): 29 s on 16 vCPUs (AMD EPYC).", "Together these used 63 vCPU-minutes."]}}